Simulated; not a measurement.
{"formula": "Ti2CuZn", "space_group": "P4/mmm", "property": "orbital make-up of the electronic states", "method": {"name": "r²SCAN, with Löwdin's projections of the states", "program": "our DFT code", "known_error": "In our tests on 61 crystals, our DFT code and VASP agreed within 0.05 eV on a centre and 1 point on a share nine times in ten, but another choice of orbitals often changes a share by 10 to 60% of itself, and typically moves a centre by 0.1 eV, or by 0.3 for an early metal's d and 0.7 for a metal's p."}, "notes": ["Our DFT code projects the states on free atoms' orbitals, made orthogonal by Löwdin's method, and our own script averages over energy, so counts and shares are approximate.", "A shell's centre is the mean energy of the middle 80% of its filled states, over all its element's atoms, and its marks are the means around their 10% and 90% points. Its count includes its share of the bonds, so a formally empty shell has one too.", "In our tests against measurement (in arXiv:1505.05245 and arXiv:2007.11150), r²SCAN put the d states of Zn and Cd 1.6 to 3.2 eV too high.", "Energies are from the Fermi level, and states are counted down to −12 eV, or −17 for Ti 3d and Zn 3d. A shell may have gaps between its marks, so its centre is a mean and needn't be a level. Weight in a distant band can pull a mark far out, and the centre too.", "Densities of states are of both spins, and are converged to about 5%, except beside narrow peaks and in dips. Those at the Fermi level are averaged over about 0.1 eV, so beside a steep edge they take in its tail.", "The rest of the states lies in shells that aren't named, such as most elements' outer s, or in no orbital, as between the atoms. Most metals' empty p shells aren't projected on, so their neighbours' counts and shares take in part of that weight.", "The remaining notes are on the crystal's structure and ground state.", "r²SCAN can give a metal moments that are too large, or that the real one lacks, and can choose the wrong order."], "caution": "The crystal's structure or ground state is in some doubt; see the notes after the results.", "structure": {"cell": {"a": 3.059, "c": 6.391}, "sites": [["Ti", "2g", 0, 0, 0.2362], ["Cu", "1c", 0.5, 0.5, 0], ["Zn", "1d", 0.5, 0.5, 0.5]], "relaxed_in": "r²SCAN", "starting_structure": "a calculated one from the Alexandria database"}, "values": {"filled_shells": {"Ti 3d": {"electrons_per_atom": 3.1, "centre_eV": -1.66, "lower_mark_eV": -4.3, "upper_mark_eV": -0.3}, "Cu 3d": {"electrons_per_atom": 9.6, "centre_eV": -3.57, "lower_mark_eV": -4.2, "upper_mark_eV": -2.6}, "Zn 3d": {"electrons_per_atom": 9.9, "centre_eV": -7.33, "lower_mark_eV": -7.5, "upper_mark_eV": -7.1}}, "states_at_the_fermi_level_per_eV_per_atom": 0.67, "mean_states_per_eV_per_atom_in_ranges_from_the_fermi_level": {"−1.5 to 0 eV": 0.84, "−0.3 to 0 eV": 0.68, "0 to 0.3 eV": 0.63, "0 to 1.5 eV": 0.99}, "shares_at_the_fermi_level_percent": {"Ti 3d": 76, "Cu 3d": 7, "the rest": 17}, "states_at_the_fermi_level_per_eV_per_atom_of_its_element": {"Ti 3d": 1.02, "Cu 3d": 0.18, "Zn 3d": 0.011}}, "ground_state": {"method": "r²SCAN", "program": "our DFT code", "energy_above_hull_meV_per_atom": 50, "magnetic_order": "antiferromagnetic", "kind_of_order_is_decided_in_this_method": false}, "notes_on_the_results": {"notes": ["Within 1.5 eV of the Fermi level the density of states, per eV and atom and averaged over about 0.1 eV, is highest (1.42) at +1.35 eV. Within 1.5 eV of the Fermi level it is lowest (0.56) at −0.30 eV.", "The remaining notes are on the crystal's structure and ground state.", "Started from a learned potential's guess instead, DFT relaxes the crystal into another form, with space group P4/mmm and 14.80 Å³ per atom, which is 11 meV per atom lower, and which the energy above the hull doesn't count.", "The magnetic order is undecided, since the lowest states are too close to rank with confidence."]}, "run_times": {"this_property": ["Our DFT code, r²SCAN single point with density of states (8 atoms, 432 k-points, 2,646-point k-mesh for the density of states, spin-polarised): 23 s on 16 vCPUs (Intel Xeon)."]}}